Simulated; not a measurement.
{"formula": "Pt4Sn5", "space_group": "P6_3/mmc", "property": "Mössbauer parameters", "of": {"nucleus": "119Sn"}, "method": {"name": "r²SCAN", "program": "dft", "known_error": "In our tests its isomer shifts missed 27 measured ones by 0.12 mm/s on average, and its splittings were typically a quarter off, and too large for tin(II)."}, "notes": ["The parameters are for atoms at rest. Velocities are for the γ ray of 23.87 keV. The splitting has the sign of eQVzz, for the excited level's tabulated quadrupole moment Q of −132 mb (Stone, IAEA, INDC(NDS)-0833, 2021). A site's number counts its element's sites in the structure's order.", "The isomer shift is against CaSnO₃ or SnO₂, from the density at the nucleus by a straight line that is fitted to the measured shifts of 27 sites. How well it ranks similar crystals hasn't been tested.", "Spin–orbit coupling is left out, which can move the gradients at and beside Pt and Sn. In our tests it moved some heavy elements' by next to nothing, and Bi's in Bi₂Se₃ by over half."], "values": {"sites": {"Sn1": {"isomer_shift_mm_per_s": 1.81, "quadrupole_splitting_mm_per_s": -0.59, "Vzz_1e21_V_per_m2": 7.08, "asymmetry": 0, "Vzz_axis": "along c"}, "Sn2": {"isomer_shift_mm_per_s": 1.87, "quadrupole_splitting_mm_per_s": -0.81, "Vzz_1e21_V_per_m2": 9.74, "asymmetry": 0, "Vzz_axis": "along c"}, "Sn3": {"isomer_shift_mm_per_s": 1.9, "quadrupole_splitting_mm_per_s": -0.52, "Vzz_1e21_V_per_m2": 6.28, "asymmetry": 0, "Vzz_axis": "along c (towards a neighbouring Pt)"}}, "mean_isomer_shift_mm_per_s": 1.87}, "structure": {"cell": {"a": 4.259, "c": 24.129}, "sites": [["Pt", "4f", "1/3", "2/3", 0.5798], ["Pt", "4f", "1/3", "2/3", 0.694], ["Sn", "2c", "1/3", "2/3", 0.25], ["Sn", "4e", 0, 0, 0.1409], ["Sn", "4f", "1/3", "2/3", 0.0387]], "relaxed_in": "r²SCAN", "starting_structure": "a calculated one from the Open Quantum Materials Database"}, "ground_state": {"method": "r²SCAN", "program": "dft", "energy_above_hull_meV_per_atom": 16, "magnetic_order": "none"}, "notes_on_the_results": {"notes": ["By Löwdin's projections, Sn1's valence shell holds 1.51 s and 2.54 p electrons, of which the p orbital along the axis of Vzz holds 0.79 electrons, and the two across it 0.87 each on average; Sn2's valence shell holds 1.52 s and 2.56 p electrons, of which the p orbital along the axis of Vzz holds 0.78 electrons, and the two across it 0.89 each on average; Sn3's valence shell holds 1.44 s and 2.53 p electrons, of which the p orbital along the axis of Vzz holds 0.82 electrons, and the two across it 0.85 each on average. These counts move charge from anions to cations, so they compare only between sites with like neighbours, and to about 0.03 electron. In our tests an imbalance of under 0.2 electron followed the gradient poorly. In a few test crystals an s electron was worth about +3.6 mm/s of shift, and a p electron −0.4."]}, "run_times": {"this_property": ["r²SCAN single point with electric field gradients (18 atoms, 675 k-points): 10 s on 16 vCPUs (AMD EPYC).", "r²SCAN single point with electric field gradients (18 atoms, 288 k-points): 56 s on 4 vCPUs (Intel Xeon).", "r²SCAN single point (18 atoms, 288 k-points): 1.8 min on 4 vCPUs (Intel Xeon).", "Together these used 14 vCPU-minutes."]}}